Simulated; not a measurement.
{"formula": "TlBiMn2O6", "space_group": "R3", "property": "relaxed structure and formation energy", "method": {"name": "r²SCAN+U (U = 1.7 eV on Mn)", "program": "dft", "known_error": "On oxides and halides with a U in our tests, it missed measured formation enthalpies by 0.03 eV per atom and volumes by 1% on average. Its competing phases and elements may have used any of our builds. Put on one zero, their energies agreed within 0.13 meV per atom in nine of ten, but about one magnetic run in fifty ended in another state."}, "notes": ["A learned potential took the relaxation's first steps, and DFT finished it. No distortion of lower symmetry was looked for, except any that an order of spins or orbitals brings, so the crystal may be unstable against one.", "The values with spin–orbit coupling rest on a further run, with no atom moved and the spins started along c. All the others leave it out. In our tests on four compounds of Pb, formation energies lay 0.12 eV per atom below measured enthalpies on average without the coupling, and 0.03 below with it.", "The hull is built from a list of measured and predicted phases of these elements, in the same method. Most of those were relaxed by a learned potential and then loosely by DFT, which in a few left the potential's cell as it was.", "The energies of the metals with a U, and of O₂, F₂ and Cl₂, each have a shift that is fitted to measured formation enthalpies.", "A label such as Mn1 counts that element's sites, in the structure's order.", "Our list of phases has no other structure of this formula, so none was compared.", "In our tests on oxides of divalent Mn or Ni, the gap in r²SCAN with a U was mostly too narrow, by up to 1.8 eV.", "r²SCAN+U can choose the wrong magnetic order, or give one to a crystal that really has none."], "caution": "Some of these results are doubtful; see the notes after them.", "values": {"formation_energy_eV_per_atom": -1.533, "energy_above_hull_meV_per_atom": 83, "band_gap_eV": 0.23, "gap_is_direct": false, "least_direct_gap_eV": 0.51, "density_g_per_cm3": 8.56, "volume_Å3_per_atom": 12.01, "magnetic_order": "ferromagnetic", "kind_of_order_is_decided_in_this_method": true, "net_moment_μB_per_formula_unit": 8.0, "formation_energy_with_spin_orbit_eV_per_atom": -1.474, "band_gap_with_spin_orbit_eV": 0.25, "dimensions_of_bonding": 3, "is_polar": true, "nearest_neighbours_Å": {"Mn–O": 1.91, "Tl–O": 2.23, "Bi–O": 2.37}, "neighbours": {"Tl": "6 O (3 at 2.23 and 3 at 2.46 Å)", "Bi": "6 O (3 at 2.37 and 3 at 2.40 Å)", "Mn1": "6 O (3 at 2.09 and 3 at 2.10 Å) [MnO₆ octahedron, angles 85 to 98°]", "Mn2": "6 O (3 at 1.91 and 3 at 2.01 Å) [MnO₆ octahedron, angles 84 to 95°]", "O1": "2 Mn at 2.01 and 2.09 Å, 1 Tl at 2.23 Å and 1 Bi at 2.40 Å", "O2": "2 Mn at 1.91 and 2.10 Å (155° apart), 1 Bi at 2.37 Å and 1 Tl at 2.46 Å"}, "shortest_distances_of_other_pairs_Å": {"Tl–Mn": 3.1, "Bi–Mn": 3.11, "Mn–Mn": 3.91, "Tl–Bi": 3.91}, "lowest_mixture_of_other_formulas": [{"formula": "BiMn2O5", "space_group": "Pbam", "share_of_atoms": 0.8, "formation_energy_eV_per_atom": -1.814, "structure_is_from": "the Materials Project"}, {"formula": "Tl4O3", "space_group": "P2_1/m", "share_of_atoms": 0.117, "formation_energy_eV_per_atom": -0.791, "structure_is_from": "the Materials Project"}, {"formula": "Tl2O3", "space_group": "Ia-3", "share_of_atoms": 0.083, "formation_energy_eV_per_atom": -0.872, "structure_is_from": "the Materials Project"}], "energy_above_that_mixture_meV_per_atom": 83}, "structure": {"cell": {"a": 5.496, "c": 13.771}, "sites": [["Tl", "3a", 0, 0, 0], ["Bi", "3a", 0, 0, 0.4997], ["Mn", "3a", 0, 0, 0.2252], ["Mn", "3a", 0, 0, 0.7256], ["O", "9b", 0.0772, 0.3647, 0.2993], ["O", "9b", 0.0872, 0.757, 0.7986]], "relaxed_in": "r²SCAN+U (U = 1.7 eV on Mn)", "before_relaxation": {"source": "a calculated one from the Alexandria database", "space_group": "R3", "cell": {"a": 5.564, "c": 14.077}, "sites": [["Tl", "3a", 0, 0, 0], ["Bi", "3a", 0, 0, 0.4996], ["Mn", "3a", 0, 0, 0.2218], ["Mn", "3a", 0, 0, 0.7228], ["O", "9b", 0.075, 0.3619, 0.2957], ["O", "9b", 0.0853, 0.7505, 0.7957]]}}, "notes_on_the_results": {"notes": ["Through its 6 O, Tl shares a face with 1 Mn, edges with 3 Mn, and corners with 6 Bi and 3 Mn. Through its 6 O, Bi shares a face with 1 Mn, edges with 3 Mn, and corners with 6 Tl and 3 Mn. Through its 6 O, Mn1 shares a face with 1 Tl, edges with 3 Bi, and corners with 3 Tl and 6 Mn (Mn–O–Mn 145 to 155°). Through its 6 O, Mn2 shares a face with 1 Bi, edges with 3 Tl, and corners with 3 Bi and 6 Mn (Mn–O–Mn 145 to 155°).", "The formation energy is relative to hcp Tl, rhombohedral Bi, Mn's fitted energy and O₂'s fitted energy.", "Occupations of the d shells' natural orbitals, out of 1 for each spin, with U = 1.7 eV on Mn: Mn1, majority 0.99 × 3, 0.89 × 2 and minority 0.12 × 2, 0.04 × 3; Mn2, majority 0.99 × 3, 0.63 × 2 and minority 0.24 × 2, 0.09 × 3.", "The electrons with a U may settle in several states, and this is the lowest that a search found in this cell.", "The band gap runs from the top of the valence bands at the zone-boundary point k = (0.5, 0, 0.5) in the majority spin to the bottom of the conduction bands at Γ in the other. The least direct gap within one spin lies at the zone-boundary point k = (0.5, 0, 0.5). Here k is in the reciprocal axes of the conventional cell.", "Spin–orbit coupling changes the gap by at most a third, and on average narrows the direct gaps by under a third of the least one, so the bands are taken not to be inverted by it."]}, "run_times": {"relaxation_and_ground_state": ["The learned potential PET-OMat, first guess at the structure, which DFT may not use (10 atoms): 8 s on 4 vCPUs (AMD EPYC).", "r²SCAN+U single point, 18 runs (spin-polarised): from 10 s (10 atoms, 50 k-points, light settings) to 44 s (10 atoms, 4×4×4 k-mesh) on 4 vCPUs (Intel Xeon), summing to 6.9 min.", "r²SCAN+U single point, 7 runs (spin-polarised): from 14 s (20 atoms, 64 k-points, light settings) to 37 s (40 atoms, 32 k-points, light settings) on 16 vCPUs (Intel Xeon), summing to 2.6 min.", "r²SCAN+U search for the lowest filling of the orbitals, 2 runs (10 atoms, 3×3×3 k-mesh, spin-polarised, light settings): 12 to 20 s each on 4 vCPUs (Intel Xeon).", "r²SCAN+U relaxation, 3 runs (spin-polarised): from 20 s (10 atoms, 162 k-points, 9 steps) to 63 s (20 atoms, 72 k-points, 8 steps) on 16 vCPUs (Intel Xeon), summing to 2.0 min.", "r²SCAN+U single point with band energies, 2 runs (10 atoms, 7×7×7 k-mesh, spin-polarised): 17 s (bands at 10 k-points) and 34 s (bands at 174 k-points) on 16 vCPUs (Intel Xeon).", "r²SCAN+U single point with band energies (10 atoms, 98 k-points, bands at 16 k-points, spin-polarised): 20 s on 4 vCPUs (Intel Xeon).", "r²SCAN+U+SOC single point with band energies, 2 runs (10 atoms, 98 k-points): 7 s (bands at 16 k-points) and 25 s (with a search for the band edges over many further k-points) on 16 vCPUs.", "Together these used 2.1 vCPU-hours."]}}